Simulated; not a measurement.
{"formula": "SrY(BO3)2", "space_group": "C2/c", "property": "magnetic ground state among collinear orders", "method": {"name": "r²SCAN", "program": "dft", "known_error": "On oxides and halides that come out as metals without a U in our tests, it told rightly whether a magnet has a net moment or is an antiferromagnet in 25 of 44, and gave moments to 32 of 38 that have no magnetic order. Its competing phases and elements may have used any of our builds. Put on one zero, their energies agreed within 0.13 meV per atom in nine of ten, but about one magnetic run in fifty ended in another state."}, "notes": ["The moments are spins alone, and a site's is that within a sphere whose radius is about 0.4 of its atom's shortest bond.", "A label such as O1 counts that element's sites, in the structure's order.", "r²SCAN can give a metal moments that are too large, or that the real one lacks, and can choose the wrong order."], "caution": "Some of these results are doubtful; see the notes after them.", "structure": {"cell": {"a": 8.151, "b": 9.781, "c": 6.677, "beta": 108.24}, "sites": [["Sr", "4e", 0, 0.1381, 0.25], ["Y", "4e", 0, 0.583, 0.25], ["B", "8f", 0.2453, 0.3697, 0.2579], ["O", "8f", 0.0892, 0.3828, 0.1026], ["O", "8f", 0.1902, 0.02, 0.6185], ["O", "8f", 0.1803, 0.2557, 0.6986]], "relaxed_in": "r²SCAN", "starting_structure": "a calculated one from the Alexandria database"}, "values": {"magnetic_order": "ferromagnetic", "kind_of_order_is_decided_in_this_method": false, "net_moment_μB_per_formula_unit": 1.0, "magnetisation_T": 0.092, "site_moments_μB": {"O1": 0.08, "O2": 0.12, "O3": 0.15}, "spin_polarisation_at_fermi_level_percent": -99, "whole_band_gap_of_the_insulating_spin_eV": 5.93, "list_of_orders": [{"order": "parallel spins", "energy_meV_per_magnetic_atom": 0}, {"order": "no moments", "energy_meV_per_magnetic_atom": 10.5}]}, "ground_state": {"method": "r²SCAN", "program": "dft", "energy_above_hull_meV_per_atom": 113}, "notes_on_the_results": {"notes": ["By their coarse meshes of k-points, the list's energies can be several meV off.", "The polarisation is averaged over about 0.1 eV, and is negative since it favours the minority spin.", "The magnetic order is undecided, since a rougher run with opposed spins, which are slight within the atomic spheres, ended near or below parallel spins and wasn't followed up. The values are for the lowest of the other states.", "No state is clearly lower than this one, of those found from 11 collinear starts. The list's distances and energies, per O, are from rougher runs with fewer k-points, on the structure relaxed from parallel spins. With the two compared states relaxed and with the full k-points, the best other state lies 9.0 meV per O higher. One rougher run, whose opposed spins are slight within the atomic spheres, ended 0.1 meV per O below parallel spins, and isn't counted among the other states. So parallel spins may lead by less or not at all.", "It is a half-metal, with its gap in the majority spin. The crystal's carriers and moments are those of holes in its anions' p bands. A functional without exact exchange spreads such holes too far, and so can a hybrid on the same symmetric structure. A real crystal would probably trap them, on single anions or in bonds between two, and not be a magnetic metal."]}}